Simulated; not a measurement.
{"subject": "GaN with S on 6.25% of the N sites (2.7×10²¹ cm⁻³)", "series": ["Dopants on 6.25% of the N sites of GaN (2.7×10²¹ cm⁻³)", "S on N in GaN"], "host": {"name": "GaN", "space_group": "P6_3mc", "conventional_vectors_ang": {"a": [1.592, 2.757, 0.0], "b": [1.592, -2.757, 0.0], "c": [0.0, 0.0, -5.184]}, "about": "Its lattice was relaxed beforehand in our DFT code, with r²SCAN.", "conduction_edge_at": "Γ", "valence_edge_at": "Γ"}, "cell": {"about": "One neutral dopant in a periodic cell with the undoped lattice, so the dopants form an ordered array, all of them substitutional, with no pairs, clusters or compensating defects. It doesn't show whether so much can be dissolved, or how much of it would be active in a real sample. In particular, one neutral dopant can't form a negative DX centre by taking another's electron.", "formula": "Ga16N15S", "nearest_dopants_apart_ang": 6.4, "vectors_ang": [[3.184, -5.515, 0.0], [-3.184, -5.515, 0.0], [0.0, 0.0, -10.369]]}, "structure": {"method": "r²SCAN in VASP 6.6.1 (our patched build), on a k-mesh of 4×4×4, shifted off Γ, with our own optimiser. PBEsol first relaxed 6 starts with no symmetry in a cell of 72 atoms: the dopant on its site, with its neighbours moved out or in, with a bond broken in either of two ways, and shaken. r²SCAN then relaxed the lowest few there, each with the symmetry that it nearly had, and the best once more with no symmetry and a bond stretched. The lowest, and up to three others that might be lower at this concentration, were then relaxed in this cell. A form with less symmetry is taken only if it's lower by about 0.03 eV. In r²SCAN, a dopant whose valence differs from the replaced atom's began with a moment, and unless one is given lost it, or was lower without it. A hybrid's own relaxation, which wasn't run, might trap a carrier that this leaves free.", "site": "N site, beside 4 Ga", "point_group": "3m", "keeps_the_site's_symmetry": true, "dopant's_move_ang": 0.01, "bonds_ang": ["Ga 2.245", "Ga 2.245", "Ga 2.245", "Ga 2.257"], "the_replaced_atom's_bonds_ang": ["Ga 1.946", "Ga 1.946", "Ga 1.946", "Ga 1.954"], "atoms_near_the_dopant_ang": ["S 0.000 0.000 0.000", "Ga 0.000 2.114 0.755", "Ga -1.831 -1.057 0.755", "Ga 1.831 -1.057 0.755", "Ga 0.000 0.000 -2.257"]}, "lattice_strain": {"method": "r²SCAN in VASP 6.6.1 (our patched build): the doped cell's stress, less the undoped cell's and corrected for the plane waves' cutoff and the forces left on its atoms, over the host's stiffness. This is the strain that would free the cell, to first order, averaged over the dopant's orientations. It includes the free carriers' own effect. The bands below are at the undoped lattice, and the gap's further change is the undoped host's under this strain, in r²SCAN.", "known_error": "Against measured lattices, for 17 dopants in Si, Ge, diamond, GaAs, GaSb and two oxides, the median error in the strain over the dopants' density was 0.25 Å³, or 9%, with every sign right, which passed our check. In those oxides, Nb's in SrTiO₃ was 1% too large, and Sn's in In₂O₃ 37% too small. It has no layered host.", "mean_linear_strain_percent": 1.434, "by_axis_percent": {"across c": 1.247, "along c": 1.808}, "linear_strain_over_the_dopants'_density_ang3": 5.22, "gap's_further_change_eV": -0.317}, "bands": {"method": "Each method is a self-consistent run in VASP 6.6.1 (our patched build) on the structure above, with a Gaussian smearing of 0.08 eV and no spin–orbit coupling. Our own script unfolds its orbitals by projecting them on the host's Bloch states. A doped cell's band edge is where most of the weight of the host's edge state has gone, so the dopant's own states may lie in the gap beyond it. Where the dopant splits degenerate states, an edge or valley is the mean of those that fold onto one k-point of the cell. Changes are from the same cell with no dopant, and an edge's own shift is against the mean potential at the cores of the host's atoms beyond the dopant's neighbours. A share on an atom is that of the weight within all the atoms' spheres. Carriers count as free where over half of their orbital (or 35%, if that gives a whole number of them) lies on the host's few states nearest the edge, or nearly all on its nearest dozen, and the edge itself holds some. Two filled orbitals that share one such state evenly count as one. The plane waves reach 430 eV, with the PAW files Ga_d_GW, N_GW and S_GW.", "known_error": "Which of a dopant's carriers are bound, and its own levels, weren't checked against measurements, and one dopant in a cell can't be a mixture of charge states. Mo on 6.25% of In₂O₃'s In sites has no free electrons here in HSE06, though measured Mo-doped films have 2 to 5×10²⁰ cm⁻³. In our tests on F in ZnO and Al in Si, a cutoff of 620 eV with finer grids moved the meta-GGAs' change of gap, Fermi level and mass by at most 1%. For Al in 54 atoms of Si, a finer k-mesh moved HSE06's by 3%, 1% and under 1%. The array's shape matters. For 147 dopants in two shapes of cell, scaled to one concentration, r²SCAN's change of gap differed by a median of 0.012 eV (28% of it), and for one in ten by over 0.04 eV, or more than its own size. ", "HSE06, a screened hybrid": {"k_mesh": "3×3×3, through Γ", "spin": "It was run without spin.", "outcome": "The dopant mixes so strongly with the host's conduction band that its electrons are neither clearly free nor clearly bound, so they are given no number, Fermi level or mass.", "undoped_gap_eV": 3.199, "conduction_edge": {"note": "It isn't well defined, since the dopant spreads its weight over levels that lie well apart.", "split_between": [{"shift_eV": -0.46, "weight_percent": 74}, {"shift_eV": 1.138, "weight_percent": 20}]}, "valence_edge": {"shift_eV": -0.023, "weight_kept_percent": 92, "on_the_dopant_percent": 10.0}}, "r²SCAN, a meta-GGA": {"k_mesh": "6×6×6, shifted off Γ", "spin": "It was run without spin.", "outcome": "The dopant mixes so strongly with the host's conduction band that its electrons are neither clearly free nor clearly bound, so they are given no number, Fermi level or mass.", "undoped_gap_eV": 2.327, "conduction_edge": {"note": "It isn't well defined, since the dopant spreads its weight over levels that lie well apart.", "split_between": [{"shift_eV": -0.254, "weight_percent": 79}, {"shift_eV": 1.21, "weight_percent": 15}]}, "valence_edge": {"shift_eV": -0.034, "weight_kept_percent": 94, "on_the_dopant_percent": 8.3}}, "TASK, a meta-GGA made for band gaps": {"k_mesh": "6×6×6, shifted off Γ", "spin": "It was run without spin.", "outcome": "The dopant mixes so strongly with the host's conduction band that its electrons are neither clearly free nor clearly bound, so they are given no number, Fermi level or mass.", "undoped_gap_eV": 2.987, "conduction_edge": {"note": "It isn't well defined, since the dopant spreads its weight over levels that lie well apart.", "split_between": [{"shift_eV": -0.412, "weight_percent": 71}, {"shift_eV": 1.111, "weight_percent": 22}]}, "valence_edge": {"shift_eV": -0.033, "weight_kept_percent": 93, "on_the_dopant_percent": 8.4}}, "LAK, a meta-GGA made for gaps and bonding": {"k_mesh": "6×6×6, shifted off Γ", "spin": "It was run without spin.", "outcome": "The dopant mixes so strongly with the host's conduction band that its electrons are neither clearly free nor clearly bound, so they are given no number, Fermi level or mass.", "undoped_gap_eV": 2.704, "conduction_edge": {"note": "It isn't well defined, since the dopant spreads its weight over levels that lie well apart.", "split_between": [{"shift_eV": -0.336, "weight_percent": 74}, {"shift_eV": 1.133, "weight_percent": 19}]}, "valence_edge": {"shift_eV": -0.042, "weight_kept_percent": 94, "on_the_dopant_percent": 7.5}}}, "run_times": ["PBEsol relaxation of a doped cell in VASP, 6 runs (72 atoms): 178 to 315 s each on 8 vCPUs (AMD EPYC, Intel Xeon).", "r²SCAN relaxation of a doped cell in VASP, 3 runs (72 atoms): 967 to 3,251 s each on 32 vCPUs (AMD EPYC).", "r²SCAN relaxation of a doped cell in VASP (32 atoms): 1,000 s on 16 vCPUs (AMD EPYC).", "r²SCAN bands of the doped cell in VASP (32 atoms): 533 s on 16 vCPUs (AMD EPYC).", "r²SCAN stress of the doped cell in VASP (32 atoms): 1,440 s on 16 vCPUs (Intel Xeon).", "r²SCAN stress of the undoped cell in VASP (32 atoms): 796 s on 16 vCPUs (AMD EPYC).", "r²SCAN bands of the undoped cell in VASP (32 atoms): 345 s on 16 vCPUs (AMD EPYC).", "r²SCAN bands of the undoped cell with carriers in a uniform background in VASP (32 atoms): 261 s on 16 vCPUs (AMD EPYC).", "TASK bands of the doped cell in VASP (32 atoms): 659 s on 16 vCPUs (AMD EPYC).", "TASK bands of the undoped cell in VASP (32 atoms): 553 s on 16 vCPUs (AMD EPYC).", "TASK bands of the undoped cell with carriers in a uniform background in VASP (32 atoms): 440 s on 16 vCPUs (AMD EPYC).", "LAK bands of the doped cell in VASP (32 atoms): 580 s on 16 vCPUs (AMD EPYC).", "LAK bands of the undoped cell in VASP (32 atoms): 384 s on 16 vCPUs (AMD EPYC).", "LAK bands of the undoped cell with carriers in a uniform background in VASP (32 atoms): 401 s on 16 vCPUs (AMD EPYC).", "HSE06 bands of the doped cell in VASP (32 atoms): 3,362 s on 32 vCPUs (AMD EPYC).", "HSE06 bands of the undoped cell in VASP (32 atoms): 2,737 s on 32 vCPUs (AMD EPYC).", "HSE06 bands of the undoped cell with carriers in a uniform background in VASP (32 atoms): 2,356 s on 32 vCPUs (AMD EPYC)."]}